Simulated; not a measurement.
{"series": "Ni in conducting borides, oxides and phosphides, on a metal's site", "what_changes": "the host", "about": "These values are gathered from the members' own records, and the series may have further members that aren't given here. A pair of members is compared in the methods that have both. The methods disagree on it if two put it in opposite orders, each by more than any stated margin, and it's otherwise too close to tell if one is within that margin. Signs are counted likewise. A percentage is null where the mean size is within the margin. Agreement between methods doesn't show that they're right.", "quantities": [{"quantity": "the solution energy from the guest's element, with the replaced atom going to its own pure element, in eV", "methods_and_checks": [{"for": ["TiB₂ (Ti site)", "ZrB₂ (Zr site)", "NbB₂ (Nb site)", "MoP (Mo site)", "HfB₂ (Hf site)", "TaB₂ (Ta site)"], "about": "Calculated in the DFT code at 0 K, at r²SCAN's structures, which began from a learned potential's search. The other methods are single points. These solution energies haven't been checked against measurements."}, {"for": ["RuO₂ (Ru site)"], "about": "The other methods are single points. These solution energies haven't been checked against measurements."}], "members": [{"member": "TiB₂ (Ti site)", "note": "Its own record lists a doubt.", "r²SCAN": 4.73, "PBEsol": 4.69, "RPBE": 4.37, "optB86b-vdW": 4.58}, {"member": "ZrB₂ (Zr site)", "note": "Its own record lists a doubt.", "r²SCAN": 4.6, "PBEsol": 4.71, "RPBE": 4.33, "optB86b-vdW": 4.6}, {"member": "NbB₂ (Nb site)", "note": "Its own record lists a doubt.", "r²SCAN": 1.87, "PBEsol": 2.07, "RPBE": 1.83, "optB86b-vdW": 1.93}, {"member": "MoP (Mo site)", "r²SCAN": 1.67, "PBEsol": 1.58, "RPBE": 1.47, "optB86b-vdW": 1.52}, {"member": "RuO₂ (Ru site)"}, {"member": "HfB₂ (Hf site)", "note": "Its own record lists a doubt.", "r²SCAN": 4.4, "PBEsol": 4.5, "RPBE": 4.05, "optB86b-vdW": 4.36}, {"member": "TaB₂ (Ta site)", "note": "Its own record lists a doubt.", "r²SCAN": 1.11, "PBEsol": 1.36, "RPBE": 1.04, "optB86b-vdW": 1.19}]}, {"quantity": "the migration barrier of the guest and a vacancy as a pair, along the easiest direction, in eV", "methods_and_checks": [{"for": ["TiB₂ (Ti site)", "ZrB₂ (Zr site)", "NbB₂ (Nb site)", "MoP (Mo site)", "HfB₂ (Hf site)", "TaB₂ (Ta site)"], "about": "Calculated in the DFT code at 0 K, at r²SCAN's structures, which began from a learned potential's search. The other methods are single points. In compounds, activation energies were on average 51% off the measured ones, and 9 of 10 were too high. That misses our mark for the values."}, {"for": ["RuO₂ (Ru site)"], "about": "The other methods are single points. In compounds, activation energies were on average 51% off the measured ones, and 9 of 10 were too high. That misses our mark for the values."}], "members": [{"member": "TiB₂ (Ti site)", "note": "A host atom's hop limits the path, and atoms can take wrong sites well under its top. Cycles with two host atoms on wrong sites weren't tried, so the barrier is an upper bound. Its own record lists a doubt.", "r²SCAN": 4.71, "PBEsol": 4.92, "RPBE": 4.55, "optB86b-vdW": 4.73}, {"member": "ZrB₂ (Zr site)", "note": "A host atom's hop limits the path, and atoms can take wrong sites well under its top. Cycles with two host atoms on wrong sites weren't tried, so the barrier is an upper bound. Its own record lists a doubt.", "r²SCAN": 4.06, "PBEsol": 4.24, "RPBE": 3.98, "optB86b-vdW": 4.04}, {"member": "NbB₂ (Nb site)", "note": "A host atom's hop limits the path, and atoms can take wrong sites well under its top. Cycles with two host atoms on wrong sites weren't tried, so the barrier is an upper bound. Its own record lists a doubt.", "r²SCAN": 4.76, "PBEsol": 5.0, "RPBE": 4.62, "optB86b-vdW": 4.67}, {"member": "MoP (Mo site)", "r²SCAN": 3.77, "PBEsol": 3.83, "RPBE": 3.56, "optB86b-vdW": 3.68}, {"member": "RuO₂ (Ru site)"}, {"member": "HfB₂ (Hf site)", "note": "Its own record lists a doubt.", "r²SCAN": 4.3, "PBEsol": 4.44, "RPBE": 4.12, "optB86b-vdW": 4.21}, {"member": "TaB₂ (Ta site)", "note": "Its own record lists a doubt.", "r²SCAN": 4.91, "PBEsol": 5.09, "RPBE": 4.67, "optB86b-vdW": 4.73}]}, {"quantity": "the activation energy at a fixed concentration of vacancies, in eV", "methods_and_checks": [{"for": ["TiB₂ (Ti site)", "ZrB₂ (Zr site)", "NbB₂ (Nb site)", "MoP (Mo site)", "HfB₂ (Hf site)", "TaB₂ (Ta site)"], "about": "Calculated in the DFT code at 0 K, at r²SCAN's structures, which began from a learned potential's search. The other methods are single points. In compounds, activation energies were on average 51% off the measured ones, and 9 of 10 were too high. That misses our mark for the values."}, {"for": ["RuO₂ (Ru site)"], "about": "The other methods are single points. In compounds, activation energies were on average 51% off the measured ones, and 9 of 10 were too high. That misses our mark for the values."}], "members": [{"member": "TiB₂ (Ti site)", "note": "A host atom's hop limits the path, and atoms can take wrong sites well under its top. Cycles with two host atoms on wrong sites weren't tried, so the barrier is an upper bound. Its own record lists a doubt.", "r²SCAN": 4.67, "PBEsol": 4.82, "RPBE": 4.46, "optB86b-vdW": 4.62}, {"member": "ZrB₂ (Zr site)", "note": "A host atom's hop limits the path, and atoms can take wrong sites well under its top. Cycles with two host atoms on wrong sites weren't tried, so the barrier is an upper bound. Its own record lists a doubt.", "r²SCAN": 4.23, "PBEsol": 4.34, "RPBE": 4.08, "optB86b-vdW": 4.13}, {"member": "NbB₂ (Nb site)", "note": "A host atom's hop limits the path, and atoms can take wrong sites well under its top. Cycles with two host atoms on wrong sites weren't tried, so the barrier is an upper bound. Its own record lists a doubt.", "r²SCAN": 4.75, "PBEsol": 5.0, "RPBE": 4.62, "optB86b-vdW": 4.67}, {"member": "MoP (Mo site)", "r²SCAN": 3.64, "PBEsol": 3.73, "RPBE": 3.43, "optB86b-vdW": 3.57}, {"member": "RuO₂ (Ru site)"}, {"member": "HfB₂ (Hf site)", "note": "Its own record lists a doubt.", "r²SCAN": 4.65, "PBEsol": 4.72, "RPBE": 4.39, "optB86b-vdW": 4.47}, {"member": "TaB₂ (Ta site)", "note": "Its own record lists a doubt.", "r²SCAN": 4.91, "PBEsol": 5.1, "RPBE": 4.68, "optB86b-vdW": 4.74}]}, {"quantity": "the binding energy of the lowest pair of the guest and a vacancy, positive where they attract, in eV", "methods_and_checks": [{"for": ["TiB₂ (Ti site)", "ZrB₂ (Zr site)", "NbB₂ (Nb site)", "MoP (Mo site)", "HfB₂ (Hf site)", "TaB₂ (Ta site)"], "about": "Calculated in the DFT code at 0 K, at r²SCAN's structures, which began from a learned potential's search. The other methods are single points. In compounds, activation energies were on average 51% off the measured ones, and 9 of 10 were too high. That misses our mark for the values."}, {"for": ["RuO₂ (Ru site)"], "about": "The other methods are single points. In compounds, activation energies were on average 51% off the measured ones, and 9 of 10 were too high. That misses our mark for the values."}], "members": [{"member": "TiB₂ (Ti site)", "note": "A host atom's hop limits the path, and atoms can take wrong sites well under its top. Cycles with two host atoms on wrong sites weren't tried, so the barrier is an upper bound. Its own record lists a doubt.", "r²SCAN": 0.04, "PBEsol": 0.11, "RPBE": 0.09, "optB86b-vdW": 0.1}, {"member": "ZrB₂ (Zr site)", "note": "A host atom's hop limits the path, and atoms can take wrong sites well under its top. Cycles with two host atoms on wrong sites weren't tried, so the barrier is an upper bound. Its own record lists a doubt.", "r²SCAN": -0.17, "PBEsol": -0.1, "RPBE": -0.1, "optB86b-vdW": -0.09}, {"member": "NbB₂ (Nb site)", "note": "A host atom's hop limits the path, and atoms can take wrong sites well under its top. Cycles with two host atoms on wrong sites weren't tried, so the barrier is an upper bound. Its own record lists a doubt.", "r²SCAN": 0.01, "PBEsol": 0.01, "RPBE": 0.01, "optB86b-vdW": 0.0}, {"member": "MoP (Mo site)", "r²SCAN": 0.13, "PBEsol": 0.1, "RPBE": 0.13, "optB86b-vdW": 0.11}, {"member": "RuO₂ (Ru site)"}, {"member": "HfB₂ (Hf site)", "note": "Its own record lists a doubt.", "r²SCAN": -0.35, "PBEsol": -0.28, "RPBE": -0.27, "optB86b-vdW": -0.26}, {"member": "TaB₂ (Ta site)", "note": "Its own record lists a doubt.", "r²SCAN": 0.0, "PBEsol": -0.01, "RPBE": -0.01, "optB86b-vdW": -0.01}]}]}